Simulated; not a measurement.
{"formula": "Tl2ScGaCl6", "space_group": "R-3", "property": "band gap", "method": {"name": "HSE06, without phonons or spin–orbit coupling, but for the values that name the coupling", "program": "dft", "known_error": "In our tests on 150 semiconductors to which it gave 1 to 4 eV, HSE06 missed the measured gap by 0.3 eV on average, and was up to about 1 eV too narrow in ionic ones."}, "notes": ["The change that spin–orbit coupling makes to the gap is from HSE06 made self-consistent with it.", "In our tests on five halides of Tl or Pb, HSE06's gap with the coupling was 0.4 to 1.0 eV narrower than the measured one.", "Coordinates of k are in the reciprocal axes of the conventional cell."], "values": {"band_gap_eV": 3.57, "gap_type": "indirect", "valence_top_at": "zone-boundary point k = (0.5, 0, 0.5)", "conduction_bottom_at": "zone-boundary point k = (0, 0, 1.5)", "least_direct_gap_eV": 3.64, "least_direct_gap_at": "zone-boundary point k = (0, 0, 1.5)", "band_gap_with_spin_orbit_eV": 3.46, "least_direct_gap_with_spin_orbit_eV": 3.52}, "structure": {"cell": {"a": 7.674, "c": 16.379}, "sites": [["Tl", "6c", 0, 0, 0.2501], ["Sc", "3a", 0, 0, 0], ["Ga", "3b", 0, 0, 0.5], ["Cl", "18f", 0.0448, 0.4351, 0.7539]], "relaxed_in": "r²SCAN+rVV10", "starting_structure": "a calculated one from the Alexandria database"}, "ground_state": {"method": "r²SCAN+rVV10", "program": "dft", "energy_above_hull_meV_per_atom": 62, "band_gap_eV": 2.9, "band_gap_with_spin_orbit_eV": 2.8, "magnetic_order": "none"}, "notes_on_the_results": {"notes": ["The remaining notes are on the crystal's structure and ground state.", "The crystal's relaxation began in space group R3 with 10 atoms in the primitive cell, and ended within 0.03 Å of the higher symmetry of space group R-3."]}, "run_times": {"this_property": ["HSE06 single point with band energies, 2 runs (10 atoms, bands at 2 k-points): 9 s (16 k-points) and 24 s (50 k-points) on 16 vCPUs (Intel Xeon).", "HSE06+SOC single point with band energies (10 atoms, 16 k-points, bands at 2 k-points): 1.9 min on 16 vCPUs (Intel Xeon).", "Together these used 38 vCPU-minutes."]}}